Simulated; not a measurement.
{"formula": "C13H13ClN2O", "space_group": "P-1", "property": "orbital make-up of the electronic states", "method": {"name": "r²SCAN+rVV10, with Löwdin's projections of the states", "program": "our DFT code", "known_error": "In our tests on 61 crystals, our DFT code and VASP agreed within 0.05 eV on a centre and 1 point on a share nine times in ten, but another choice of orbitals often changes a share by 10 to 60% of itself, and typically moves a centre by 0.1 eV, or by 0.3 for an early metal's d and 0.7 for a metal's p."}, "notes": ["Our DFT code projects the states on free atoms' orbitals, made orthogonal by Löwdin's method, and our own script averages over energy, so counts and shares are approximate.", "A shell's centre is the mean energy of the middle 80% of its filled states, over all its element's atoms, and its marks are the means around their 10% and 90% points. Its count includes its share of the bonds, so a formally empty shell has one too.", "Energies are from the valence-band top, and states are counted down to −12 eV. A shell may have gaps between its marks, so its centre is a mean and needn't be a level. Weight in a distant band can pull a mark far out, and the centre too.", "The shares of the highest filled and the lowest empty state are means over any states that are degenerate with them. Those within 0.3 eV can differ, since a flatter band nearby can outweigh that state.", "The rest of the states lies in shells that aren't named, such as most elements' outer s, or in no orbital, as between the atoms.", "The remaining notes are on the crystal's structure and ground state.", "In a crystal of molecules, the gap in r²SCAN+rVV10 was typically 35 to 45% narrower than by G₀W₀ in our tests."], "caution": "Some of these results are doubtful; see the notes after them.", "structure": {"cell": {"a": 7.659, "b": 8.763, "c": 9.653, "alpha": 111.29, "beta": 95.23, "gamma": 106.18}, "sites": [["C", "2i", 0.0096, 0.0656, 0.2953], ["C", "2i", 0.01, 0.316, 0.5781], ["C", "2i", 0.0131, 0.4383, 0.7222], ["C", "2i", 0.0199, 0.9387, 0.158], ["C", "2i", 0.1254, 0.4893, 0.2599], ["C", "2i", 0.1335, 0.731, 0.5483], ["C", "2i", 0.1353, 0.8589, 0.6929], ["C", "2i", 0.1503, 0.1221, 0.4263], ["C", "2i", 0.1633, 0.8726, 0.1517], ["C", "2i", 0.2687, 0.5343, 0.3843], ["C", "2i", 0.2721, 0.6522, 0.5256], ["C", "2i", 0.2963, 0.053, 0.418], ["C", "2i", 0.3025, 0.9305, 0.2824], ["H", "2i", 0.0868, 0.1081, 0.9439], ["H", "2i", 0.1257, 0.4727, 0.8165], ["H", "2i", 0.1263, 0.3963, 0.1493], ["H", "2i", 0.1711, 0.7762, 0.0458], ["H", "2i", 0.2452, 0.2741, 0.6566], ["H", "2i", 0.2839, 0.0085, 0.9129], ["H", "2i", 0.3645, 0.8464, 0.8121], ["H", "2i", 0.3753, 0.4742, 0.3668], ["H", "2i", 0.3827, 0.6841, 0.6205], ["H", "2i", 0.4024, 0.0998, 0.52], ["H", "2i", 0.4131, 0.8749, 0.2749], ["H", "2i", 0.425, 0.3065, 0.8962], ["H", "2i", 0.482, 0.4536, 0.8379], ["O", "2i", 0.426, 0.3275, 0.8034], ["N", "2i", 0.1454, 0.2424, 0.5614], ["N", "2i", 0.2679, 0.9063, 0.8132], ["Cl", "2i", 0.4432, 0.2706, 0.1054]], "relaxed_in": "r²SCAN+rVV10", "starting_structure": "a measured one from the Crystallography Open Database"}, "values": {"filled_shells": {"C 2p": {"electrons_per_atom": 2.7, "centre_eV": -5.17, "lower_mark_eV": -9.7, "upper_mark_eV": -1.4}, "H 1s": {"electrons_per_atom": 0.6, "centre_eV": -6.5, "lower_mark_eV": -10.0, "upper_mark_eV": -3.6}, "O 2p": {"electrons_per_atom": 5.0, "centre_eV": -4.46, "lower_mark_eV": -8.0, "upper_mark_eV": -2.0}, "N 2p": {"electrons_per_atom": 3.8, "centre_eV": -6.29, "lower_mark_eV": -10.6, "upper_mark_eV": -1.1}, "Cl 3p": {"electrons_per_atom": 5.7, "centre_eV": -1.5, "lower_mark_eV": -2.2, "upper_mark_eV": -1.3}}, "shares_within_0.3_eV_of_the_valence_band_top_percent": {"C 2p": 67, "N 2p": 30, "Cl 3p": 1, "the rest": 1}, "shares_within_0.3_eV_of_the_conduction_band_bottom_percent": {"C 2p": 79, "N 2p": 17, "the rest": 3}, "shares_of_the_highest_filled_state_percent": {"C 2p": 68, "N 2p": 29, "Cl 3p": 2, "the rest": 1}, "shares_of_the_lowest_empty_state_percent": {"C 2p": 79, "N 2p": 17, "the rest": 4}}, "ground_state": {"method": "r²SCAN+rVV10", "program": "our DFT code", "energy_above_hull_meV_per_atom": 134, "magnetic_order": "none"}, "notes_on_the_results": {"notes": ["What a shell has below the lowest energy that is counted, as in the 2s bands of N, O and F, is left out, so its count can be short. That limit may run through a band here, so the marks and centres of N 2p may depend on it."]}, "run_times": {"this_property": ["Our DFT code, r²SCAN+rVV10 single point with density of states (60 atoms, 48 k-points, 448-point k-mesh for the density of states): 4.0 min on 16 vCPUs (Intel Xeon)."]}}